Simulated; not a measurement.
{"step": "Al(CH3)2F* → Al(CH3)2* + F*", "face": "γ-TiAl(110)", "about": "Part of a network of reactions for the thermal atomic layer deposition of TiAl on itself. The slab was cut from the crystal at rev-vdW-DF2's lattice (a = 2.808, c = 4.064 Å), and is 8.4 Å thick, with its lowest 57% of atoms held and Al outermost. Its indices are those of the usual four-atom cell, whose a is √2 times that one. In rev-vdW-DF2 it had the lowest surface energy, by only 1 to 3%, of 8 endings of 5 low-index faces that aren't polar, each in its smallest cell, at chemical potentials midway between those of the film's equilibria with its two neighbouring solids. In rev-vdW-DF2's tests of this slab with Cl, CO and an adatom, a finer k-mesh than the energies' moved an energy of adsorption by up to 0.02 eV (1.3%), a wider cell (where the site was the same) by 0.02 eV (1.4%), and more held layers by 0.09 eV (6.0%), where the percentages are of those energies' mean size. The film is taken to be this form of the crystal, though it may grow in another, or be amorphous. The clean slab has no moment in rev-vdW-DF2, but r²SCAN+rVV10 has a magnetic state that is 5 meV an atom lower, which isn't used.", "method": "Plane-wave PAW DFT in our DFT code. rev-vdW-DF2 made the structures and vibrations, from starts that learned potentials proposed, and r²SCAN+rVV10, optB88-vdW and RPBE are single points on those structures. optB88-vdW is close kin to rev-vdW-DF2, so their agreement shows little, and RPBE has no dispersion, so it binds large fragments too weakly. A star marks what is adsorbed. Each fragment is alone in its cell on a clean face, where a film that grows is crowded and rough. Energies are electronic, with no zero-point energy unless they say so. The slab is Al48Ti36, with its lowest 48 atoms held, in a cell of 1.37 nm² by 25 Å, with a dipole correction. Its k-mesh is 2×2 shifted for structures and 3×3 for energies, which are extrapolated from a Gaussian smearing of 0.2 eV. Each energy had a search for lower electronic states. rev-vdW-DF2's also tested for a magnet, and the other methods have spin only where it found one. Wavenumbers are with the slab held still, so by the reduced mass the stretch of a bond to one of its atoms is too low, by up to about half where that atom is much the lighter. Reactants and products are each at their lowest found, and apart, from runs that aren't among those timed here. Free molecules and solids were relaxed in rev-vdW-DF2 too, in cells and meshes of their own, and each method has one cutoff for them and the slab. Atoms count as bonded within 1.22 times the sum of their covalent radii plus 0.1 Å, and hollows of different stacking aren't told apart.", "search": "The learned potential PET-MAD began 18 scans and 40 guesses with the bonds half made, and refined the lowest, which it also tried at 24 other places. Another learned potential climbed from 32 copies of the lowest tops. DFT tried 4 of the lowest paths, and a lower one may exist. Moves between sites and conformers are taken to be faster than the step. One calculator jumped between all these structures, which is the likely cause of any warning on its trajectory's energy.", "known_errors": ["Against 15 barriers of small molecules on Ru, Rh, Ir and NiAl, derived from measurements (three are those of functionals that match molecular beams, one of them RPBE), the mean absolute error was 0.41 eV (46% of the mean size) in rev-vdW-DF2, 0.50 (55%) in r²SCAN+rVV10, 0.35 (39%) in optB88-vdW and 0.16 (18%) in RPBE. On average rev-vdW-DF2 put the 7 from the gas 0.56 eV (77%) too low, the 5 splittings on the surface 0.29 eV (31%) too low and the 3 recombinations 0.28 eV (22%) too high. In rev-vdW-DF2, 29 differences between them of over 0.2 eV (0.87 on average) were 58% off, and 86% had the right sign. So rev-vdW-DF2 missed our pass mark (0.2 eV and 25%, with differences under 50% off and 85% right in sign). RPBE met it. Trends between faces are barely tested. No measured case had a halogen, a precursor or a large ligand, or was on Mo or a silicide.", "In all 26 whole reactions that were checked against tabulated enthalpies (of metal halides, carbonyls and RuO₄), all four methods put the way from the gaseous precursor to the film too far uphill, by a mean 1.6 to 1.9 eV a molecule (47% to 57% of the mean size). Their spread doesn't show this error, and how it's shared among the steps is unknown.", "A random 162 steps were searched again on PET-MAD alone, about three times as hard and from another seed. In rev-vdW-DF2 its top was over 0.1 eV lower (about 14% of a typical barrier) in 24, and that much higher in 11. Only 10 of the lower ones were converged saddles that lead to the products, and those were at most 0.5 eV lower.", "As a test of the program alone, VASP made r²SCAN+rVV10 single points on the same structures for 1099 steps of smaller fragments without spin. Its barriers differed from our DFT code's by a mean 0.004 eV (0.6% of their mean size), and by at most 0.03."], "outcome": "The top is a saddle that was converged on DFT's forces, with a negative curvature along its mode. DFT relaxations from its two sides gave the structures before and after it. Those could stop at 0.05 eV/Å, so either may be a shelf and no true minimum.", "top_above_the_reactants_eV": {"rev-vdW-DF2": 0.53, "r²SCAN+rVV10": 0.62, "optB88-vdW": 0.54, "RPBE": 0.46, "range": "0.16 eV, 30% of their mean size (0.09 eV without RPBE)"}, "top_above_the_free_molecule_eV": {"rev-vdW-DF2": -0.87, "r²SCAN+rVV10": -1.04, "optB88-vdW": -0.85, "RPBE": -0.22, "range": "0.82 eV, 110% of their mean size (0.19 eV without RPBE)", "signs": "agree"}, "reaction_energy_eV": {"rev-vdW-DF2": 0.58, "r²SCAN+rVV10": 0.74, "optB88-vdW": 0.58, "RPBE": 0.58, "range": "0.16 eV, 26% of their mean size (0.16 eV without RPBE)", "signs": "agree"}, "rates": {"about": "By transition-state theory, at kT/h over the highest in free energy of the top and the two sides, with no tunnelling, diffusion or count of equivalent paths. Where two fragments meet, a constant is per site, and is to be multiplied by both coverages. The adsorbate's atoms vibrate harmonically on a rigid slab, with imaginary modes and those under 50 cm⁻¹ raised to that, which understates the entropy of what is loosely bound.", "°C": [200, 300, 400], "forward": {"rev-vdW-DF2_zero_point_change_to_the_top_eV": -0.01, "rev-vdW-DF2_prefactor_over_the_top_at_300_°C_per_s": "7.2e+12", "log10_rate_constant_per_s": {"rev-vdW-DF2": [7.3, 8.3, 9.0], "r²SCAN+rVV10": [6.3, 7.5, 8.3], "optB88-vdW": [7.2, 8.2, 8.9], "RPBE": [8.0, 8.9, 9.5], "range": [1.7, 1.4, 1.2], "range_without_RPBE": [1.0, 0.8, 0.7]}}, "backward": {"rev-vdW-DF2_zero_point_change_to_the_top_eV": 0.02, "rev-vdW-DF2_prefactor_over_the_top_at_300_°C_per_s": "4.7e+11", "log10_rate_constant_per_s": {"rev-vdW-DF2": [12.0, 12.0, 11.9], "r²SCAN+rVV10": [12.7, 12.5, 12.4], "optB88-vdW": [11.9, 11.9, 11.8], "RPBE": [12.7, 12.5, 12.4], "range": [0.8, 0.6, 0.6], "range_without_RPBE": [0.8, 0.6, 0.6]}}, "from_the_gas": {"about": "Of an ideal gas that is trapped at every collision, and then either leaves or takes this step, on 15 sites a nm².", "collisions_per_site_and_s_at_10_Pa": [9300.0, 8400.0, 7800.0], "log10_chance_per_collision": {"rev-vdW-DF2": [0.0, 0.0, -0.1], "r²SCAN+rVV10": [0.0, 0.0, 0.0], "optB88-vdW": [0.0, 0.0, -0.1], "RPBE": [-3.6, -3.8, -4.0], "range": [3.6, 3.8, 4.0], "range_without_RPBE": [0.0, 0.0, 0.1]}}}, "in_rev-vdW-DF2": {"apart": {"Al(CH3)2F*": "Al to 4 Al and 1 Ti; C to 1 Al; F to 1 Al", "Al(CH3)2*": "Al to 4 Al and 1 Ti", "F*": "F to 2 Al"}, "along_the_path": {"before": {"eV_against_the_top_on_the_structures_mesh": -0.49, "parting_Al1–F10_Å": 1.89, "bonded": "Al to 3 Al and 1 Ti; C to 1 Al; F to 1 Al"}, "top": {"eV_against_the_top_on_the_structures_mesh": 0.0, "parting_Al1–F10_Å": 3.66, "bonded": "Al to 2 Al and 2 Ti; C to 1 Al; F to 1 Al"}, "after": {"eV_against_the_top_on_the_structures_mesh": -0.09, "parting_Al1–F10_Å": 4.36, "bonded": "Al to 3 Al and 1 Ti; C to 1 Al; F to 1 Al"}}, "at_the_top": {"bonds_to_the_slab_Å": {"Al1–Al(s)": [2.5, 2.73], "Al1–Ti(s)": [2.9, 2.99], "C6–Al(s)": [2.23], "F10–Al(s)": [1.7]}, "own_bonds_Å": {"Al1–C2": 1.98, "Al1–C6": 2.15}, "bader_charge_e": -1.38, "bader_charges_e": {"Al1": 1.07, "C2": -0.71, "C6": -0.91, "F10": -0.91}, "work_function_eV": {"clean": 4.29, "with_it": 4.44}, "d_band_centre_of_the_bonded_atoms_when_clean_eV": 1.13, "largest_move_of_a_slab_atom_Å": 0.32, "wavenumbers_cm-1": "60i 72 87 94 99 121 166 171 210 241 289 415 539 545 608 613 644 681 1173 1199 1371 1379 1391 1397 2897 2915 2955 2992 2999 3013", "structure_Å": "Al1 0.00 0.00 1.38; C2 -1.12 -0.06 3.01; H3 -2.21 -0.06 2.84; H4 -0.89 0.81 3.65; H5 -0.87 -0.97 3.58; C6 1.91 0.03 2.36; H7 1.72 -0.85 3.00; H8 1.72 0.96 2.92; H9 3.01 0.02 2.20; F10 1.96 -3.02 2.00; Ti(s) -0.11 1.23 -1.25; Ti(s) -0.03 -1.48 -1.22; Al(s) -2.32 -0.15 -0.06; Al(s) 2.18 -0.08 0.15; Al(s) 1.97 -2.95 0.30"}}, "notes": ["No barrier was sought between the gas and its adsorbed state.", "In rev-vdW-DF2, r²SCAN+rVV10, optB88-vdW, RPBE the top lies below the reactants or the products, so the barrier is only the rise to the higher of those."], "run_times": ["a search for a fragment's poses with the learned potential PET-MAD (94 atoms): 1,514 s on 16 vCPUs (Intel Xeon).", "a search for a step's saddles with the learned potential PET-MAD (94 atoms): 1,770 s on 16 vCPUs (Intel Xeon).", "rev-vdW-DF2 search for a saddle and its ends in our DFT code, with the learned potential PET-MAD choosing the steps, 2 runs (94 atoms): 440 to 790 s each on 16 vCPUs (AMD EPYC).", "rev-vdW-DF2 relaxation of a slab in our DFT code (84 atoms): 24 s on 16 vCPUs (AMD EPYC).", "rev-vdW-DF2 single point on a slab in our DFT code, with a search for lower electronic states, 3 runs (84 to 94 atoms): 22 to 505 s each on 16 vCPUs (AMD EPYC).", "r²SCAN+rVV10 single point on a slab in our DFT code, with a search for lower electronic states, 2 runs (84 to 94 atoms): 85 to 269 s each on 16 vCPUs (AMD EPYC, Intel Xeon).", "optB88-vdW single point on a slab in our DFT code, with a search for lower electronic states, 2 runs (84 to 94 atoms): 35 to 54 s each on 16 vCPUs (AMD EPYC).", "RPBE single point on a slab in our DFT code, with a search for lower electronic states, 2 runs (84 to 94 atoms): 26 to 57 s each on 16 vCPUs (AMD EPYC, Intel Xeon).", "searches for saddles and their ends with a learned potential, and not DFT (94 atoms): 21 s on one shared H100.", "rev-vdW-DF2 force constants of an adsorbate by finite differences in our DFT code, 2 runs (94 atoms): 1,035 to 2,132 s each on 16 vCPUs (Intel Xeon)."]}